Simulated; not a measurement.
{"material": "amorphous Al₀.₈Tm₀.₂O₁.₅ on GaAs", "family": "amorphous insulators on silicon, germanium and other cubic channels", "design": {"channel": "GaAs", "host": "Al", "guest": "Tm", "share": 0.2, "nitrogen": 0}, "what": "one periodic stack of amorphous Al₀.₈Tm₀.₂O₁.₅ and GaAs(001), with two interfaces", "formula": "Al48Ga48Tm12As40O102", "method": "A stack is periodic, with two abrupt interfaces on GaAs(001), and has no native oxide, interlayer, hydrogen or fixed charge. Both of the channel's faces end in Ga. The insulator has just enough extra anions to take the electrons of the faces' cut bonds. The insulator was melted and quenched between the faces by the learned potential PET-MAD, with every mass set to 25 u, under restraints that keep the channel whole, its back bonds free of anions, the anions apart and the film unpolarised. Then r²SCAN relaxed it for up to about eight steps at one k-point, with the channel's inner planes held, and lined up the two sides by the potentials at their atoms. The insulator's edges are medians over 6 cells of the glass alone, which PET-MAD quenched and r²SCAN relaxed. They are from PBE0 with 1/ε∞ of exact exchange, in one snapshot of PET-MAD's zero-point and 300 K vibrations. The channel's edges are HSE06's at r²SCAN's lattice, with the valence edge raised as spin–orbit coupling raises r²SCAN's. The code is our DFT code, but for the channel's lattice and spin–orbit shift and the glass's ε∞, which are VASP's.", "check_against_measurements": {"summary": "This method failed its check, against internal photoemission from one group on 12 channels and photoemission from seven groups on silicon. Between channels, a change in the insulator's conduction edge over the channel's valence edge was 0.68 eV off (root mean square), where 0.5 was allowed and predicting no change gives 0.70. A change of insulator was 0.69 eV off for electrons, against 0.64, and 0.87 for holes, against 0.92. Without silica, both were about twice as far off as predicting no change. Against internal photoemission, the conduction edges of insulators other than silica lay 0.5 eV too low on silicon, on average, and 0.5 eV too high on germanium. Barriers for holes were 0.7 eV too high on average, and Al₂O₃'s and HfO₂'s on silicon 0.9 to 2.3 eV too high. Nine of the alloy channels weren't compared, SiGe among them. The channel's gap, which the barrier for electrons subtracts, is unchecked, as are the density, the permittivity and the bonds.", "properties": {}}, "known_limit": "Where our DFT code holds a lanthanide's 4f shell in the core, it uses pslibrary's PAW files with an added f projector. That projector was set by agreement with VASP, so a repeat in VASP isn't wholly independent.", "caveats": ["The potential feels no long-range field, and it sets where the ions near the interface end up, and so the interface's dipole. Melting eight pairs again in r²SCAN moved their mean barriers by up to 0.7 eV, and the standard errors leave that out.", "A stack has a gap if r²SCAN gives it over 0.3 eV at its one k-point. The others are averaged in, and the mean is unsound if they are the majority.", "The learned potential treated Tm as Lu. DFT has Tm with its 4f shell in the core, so the edges leave out any 4f levels.", "By our own rule, a cell is partly crystallised if its cations' strongest Bragg peak is over half a perfect crystal's. Glassy ones have 0.15 to 0.4 of it, and some lie between.", "The hybrid's gaps of these glasses can miss those of real films by about 2 eV either way. Silica's is 9.9 eV against a measured 8.9 (Afanas'ev and Stesmans, 2000)."], "against_photoemission": "This very pair wasn't compared. In the check's Al₂O₃ on GaAs, the insulator's conduction edge over the channel's valence edge is 0.12 eV below one group's measured value, and the barrier for holes is 1.19 eV above what follows from that group's gap of the insulator. This design may miss by another amount.", "this_stack": {"electron_barrier_ev": 2.451, "hole_barrier_ev": 3.233, "r2scan_gap_at_one_k_point_ev": 1.098}, "mean_of_all_stacks": {"electron_barrier_ev": 2.461, "hole_barrier_ev": 3.223, "percent_with_a_gap": 100.0}, "partly_crystallised": false, "strongest_bragg_peak_of_the_cations": 0.137, "mean_atom_of_the_channel_faces": {"bonds_to_insulator_anions": 2.0, "bonds_to_insulator_cations": 0.312, "bonds_along_the_face": 0.0, "share_with_under_four_bonds": 0.062}, "largest_force_left_ev_angstrom": 0.115, "quench_ps": 13.8, "structure_from_learned_potential": {"lattice_angstrom": [[11.336, 0.0, 0.0], [0.0, 11.336, 0.0], [0.0, 0.0, 31.211]], "sites_fractional": [["Ga", 0.993, 0.9659, 0.4575], ["Ga", 0.2618, 0.2491, 0.4424], ["Ga", 0.0431, 0.57, 0.4654], ["Ga", 0.2747, 0.7511, 0.4451], ["Ga", 0.4665, 0.9693, 0.46], ["Ga", 0.7672, 0.2655, 0.4581], ["Ga", 0.4828, 0.4633, 0.465], ["Ga", 0.7604, 0.7667, 0.4506], ["As", 0.1218, 0.3907, 0.4138], ["As", 0.3799, 0.1084, 0.4063], ["As", 0.1286, 0.8716, 0.4066], ["As", 0.3954, 0.6132, 0.4071], ["As", 0.6267, 0.3737, 0.4109], ["As", 0.8829, 0.122, 0.4156], ["As", 0.6178, 0.8799, 0.4105], ["As", 0.8831, 0.6251, 0.413], ["Ga", 0.0019, 0.255, 0.3668], ["Ga", 0.2463, 0.997, 0.3612], ["Ga", 0.0007, 0.7487, 0.3629], ["Ga", 0.2521, 0.5027, 0.3642], ["Ga", 0.5061, 0.2496, 0.3637], ["Ga", 0.7507, 0.006, 0.3657], ["Ga", 0.5019, 0.7494, 0.3625], ["Ga", 0.7495, 0.4975, 0.365], ["As", 0.125, 0.125, 0.3178], ["As", 0.375, 0.375, 0.3178], ["As", 0.125, 0.625, 0.3178], ["As", 0.375, 0.875, 0.3178], ["As", 0.625, 0.125, 0.3178], ["As", 0.875, 0.375, 0.3178], ["As", 0.625, 0.625, 0.3178], ["As", 0.875, 0.875, 0.3178], ["Ga", 0.0, 0.0, 0.2724], ["Ga", 0.25, 0.25, 0.2724], ["Ga", 0.0, 0.5, 0.2724], ["Ga", 0.25, 0.75, 0.2724], ["Ga", 0.5, 0.0, 0.2724], ["Ga", 0.75, 0.25, 0.2724], ["Ga", 0.5, 0.5, 0.2724], ["Ga", 0.75, 0.75, 0.2724], ["As", 0.125, 0.375, 0.227], ["As", 0.375, 0.125, 0.227], ["As", 0.125, 0.875, 0.227], ["As", 0.375, 0.625, 0.227], ["As", 0.625, 0.375, 0.227], ["As", 0.875, 0.125, 0.227], ["As", 0.625, 0.875, 0.227], ["As", 0.875, 0.625, 0.227], ["Ga", 0.0, 0.25, 0.1816], ["Ga", 0.25, 0.0, 0.1816], ["Ga", 0.0, 0.75, 0.1816], ["Ga", 0.25, 0.5, 0.1816], ["Ga", 0.5, 0.25, 0.1816], ["Ga", 0.75, 0.0, 0.1816], ["Ga", 0.5, 0.75, 0.1816], ["Ga", 0.75, 0.5, 0.1816], ["As", 0.125, 0.125, 0.1362], ["As", 0.375, 0.375, 0.1362], ["As", 0.125, 0.625, 0.1362], ["As", 0.375, 0.875, 0.1362], ["As", 0.625, 0.125, 0.1362], ["As", 0.875, 0.375, 0.1362], ["As", 0.625, 0.625, 0.1362], ["As", 0.875, 0.875, 0.1362], ["Ga", 0.012, 0.9966, 0.0897], ["Ga", 0.2434, 0.2507, 0.0908], ["Ga", 0.9992, 0.502, 0.0926], ["Ga", 0.2533, 0.7495, 0.0912], ["Ga", 0.4955, 0.0017, 0.0897], ["Ga", 0.7469, 0.2525, 0.0914], ["Ga", 0.5024, 0.4999, 0.0922], ["Ga", 0.7447, 0.7549, 0.0923], ["As", 0.1256, 0.3861, 0.0427], ["As", 0.3673, 0.1295, 0.0461], ["As", 0.1423, 0.8741, 0.0443], ["As", 0.3902, 0.6301, 0.0448], ["As", 0.6254, 0.3807, 0.0461], ["As", 0.8827, 0.1366, 0.0462], ["As", 0.6228, 0.8753, 0.0434], ["As", 0.8747, 0.6299, 0.0518], ["Ga", 0.9517, 0.3108, 0.0055], ["Ga", 0.2612, 0.0067, 0.9944], ["Ga", 0.0027, 0.7479, 0.0075], ["Ga", 0.2844, 0.4881, 0.0033], ["Ga", 0.4891, 0.2635, 0.0044], ["Ga", 0.7811, 0.9821, 0.0087], ["Ga", 0.5379, 0.721, 0.995], ["Ga", 0.7491, 0.5182, 0.0053], ["Al", 0.5819, 0.9934, 0.5609], ["O", 0.1585, 0.8189, 0.7346], ["Al", 0.658, 0.31, 0.8079], ["Al", 0.098, 0.4178, 0.8742], ["O", 0.3883, 0.9707, 0.9529], ["Al", 0.8535, 0.879, 0.936], ["Tm", 0.9912, 0.3866, 0.5512], ["O", 0.3025, 0.6666, 0.6709], ["Tm", 0.994, 0.6628, 0.5868], ["Al", 0.8952, 0.2517, 0.7231], ["O", 0.7953, 0.711, 0.8204], ["Al", 0.1557, 0.4143, 0.6402], ["Al", 0.6574, 0.6699, 0.9135], ["O", 0.5813, 0.1431, 0.5816], ["Al", 0.4946, 0.5006, 0.8408], ["O", 0.5771, 0.2115, 0.8393], ["O", 0.0744, 0.9838, 0.5054], ["O", 0.4343, 0.3698, 0.8069], ["O", 0.2683, 0.303, 0.6526], ["O", 0.891, 0.8109, 0.5736], ["Al", 0.6734, 0.6806, 0.6745], ["O", 0.1646, 0.4208, 0.8215], ["O", 0.1878, 0.3969, 0.5408], ["O", 0.4801, 0.8123, 0.7862], ["Al", 0.7015, 0.3801, 0.5268], ["O", 0.6992, 0.5304, 0.6597], ["Al", 0.9885, 0.1918, 0.6163], ["O", 0.3868, 0.6799, 0.5777], ["Al", 0.8971, 0.3931, 0.7851], ["Al", 0.411, 0.3314, 0.7521], ["O", 0.103, 0.6273, 0.783], ["O", 0.4121, 0.2732, 0.5573], ["O", 0.5366, 0.7315, 0.6554], ["O", 0.7818, 0.8775, 0.7455], ["Tm", 0.4467, 0.2846, 0.6261], ["O", 0.2024, 0.3244, 0.9039], ["O", 0.2428, 0.0405, 0.5638], ["O", 0.8696, 0.871, 0.4784], ["O", 0.376, 0.3623, 0.9776], ["O", 0.6176, 0.4928, 0.503], ["Tm", 0.1104, 0.6493, 0.7088], ["Al", 0.3083, 0.0107, 0.8357], ["Tm", 0.6623, 0.7698, 0.7793], ["Al", 0.4784, 0.6234, 0.6186], ["O", 0.7539, 0.7936, 0.9075], ["O", 0.0248, 0.1918, 0.5592], ["Tm", 0.6478, 0.4606, 0.7191], ["O", 0.8129, 0.2876, 0.816], ["Tm", 0.8617, 0.9049, 0.8428], ["Al", 0.2435, 0.9449, 0.7336], ["O", 0.39, 0.9406, 0.7184], ["Al", 0.1276, 0.1037, 0.5317], ["Al", 0.1569, 0.2807, 0.7932], ["Al", 0.8276, 0.4017, 0.9175], ["O", 0.0647, 0.2113, 0.8428], ["Al", 0.1679, 0.6478, 0.9274], ["O", 0.7725, 0.1547, 0.7286], ["O", 0.1962, 0.0222, 0.8766], ["O", 0.611, 0.6004, 0.588], ["O", 0.6572, 0.645, 0.7304], ["Tm", 0.5452, 0.6517, 0.5288], ["O", 0.8924, 0.0517, 0.7942], ["O", 0.8282, 0.3936, 0.7339], ["O", 0.6457, 0.4644, 0.8176], ["O", 0.7273, 0.9561, 0.5568], ["O", 0.6028, 0.2995, 0.755], ["O", 0.5568, 0.1611, 0.9689], ["Al", 0.7601, 0.0251, 0.7622], ["Al", 0.2154, 0.72, 0.6261], ["Al", 0.7496, 0.5683, 0.8426], ["O", 0.8701, 0.5201, 0.5881], ["Al", 0.2069, 0.5847, 0.8244], ["Al", 0.7253, 0.5006, 0.6049], ["O", 0.1378, 0.026, 0.9592], ["O", 0.8833, 0.8529, 0.9906], ["O", 0.0895, 0.0691, 0.6297], ["O", 0.9308, 0.6907, 0.7342], ["O", 0.3983, 0.5551, 0.5048], ["Al", 0.1967, 0.182, 0.8768], ["O", 0.3708, 0.8474, 0.484], ["O", 0.2818, 0.1934, 0.8282], ["O", 0.684, 0.9604, 0.8143], ["O", 0.8421, 0.3553, 0.5026], ["Al", 0.3312, 0.399, 0.9241], ["O", 0.4492, 0.0377, 0.8115], ["O", 0.2313, 0.9543, 0.7908], ["Al", 0.141, 0.8118, 0.7915], ["O", 0.1763, 0.6599, 0.4778], ["O", 0.17, 0.545, 0.6077], ["Tm", 0.4682, 0.9134, 0.6509], ["O", 0.4988, 0.7487, 0.938], ["O", 0.0591, 0.6578, 0.9653], ["Tm", 0.8224, 0.9309, 0.6222], ["Al", 0.6046, 0.179, 0.7167], ["Al", 0.3391, 0.5171, 0.6831], ["O", 0.227, 0.798, 0.9242], ["O", 0.6985, 0.749, 0.5066], ["O", 0.7834, 0.0172, 0.9512], ["O", 0.9434, 0.9409, 0.6842], ["O", 0.1692, 0.7462, 0.5698], ["O", 0.6424, 0.2511, 0.5019], ["Al", 0.3913, 0.7544, 0.8282], ["O", 0.4396, 0.2103, 0.714], ["Al", 0.127, 0.9299, 0.9155], ["O", 0.8401, 0.1307, 0.6176], ["Al", 0.237, 0.0289, 0.6192], ["Al", 0.4769, 0.0892, 0.9301], ["O", 0.4387, 0.463, 0.7228], ["Tm", 0.3084, 0.8644, 0.5519], ["O", 0.4319, 0.4811, 0.6375], ["Al", 0.3816, 0.8409, 0.9205], ["O", 0.0051, 0.2889, 0.7674], ["Al", 0.8048, 0.8473, 0.5296], ["O", 0.7611, 0.5381, 0.8988], ["O", 0.6477, 0.0001, 0.6417], ["O", 0.1815, 0.0693, 0.7091], ["Al", 0.2972, 0.3084, 0.5225], ["Al", 0.9447, 0.6691, 0.7912], ["O", 0.4394, 0.4043, 0.8843], ["Al", 0.736, 0.1256, 0.9135], ["O", 0.4791, 0.8986, 0.5812], ["O", 0.2359, 0.748, 0.8281], ["O", 0.6561, 0.6193, 0.9716], ["O", 0.1422, 0.5725, 0.8784], ["O", 0.9805, 0.1961, 0.6826], ["O", 0.6835, 0.3652, 0.5822], ["O", 0.3822, 0.1714, 0.8967], ["O", 0.3845, 0.3296, 0.475], ["O", 0.3959, 0.8765, 0.8659], ["O", 0.9972, 0.8126, 0.8107], ["O", 0.9629, 0.3907, 0.8942], ["Al", 0.878, 0.8159, 0.7073], ["O", 0.5882, 0.635, 0.8615], ["O", 0.7442, 0.2754, 0.9185], ["Al", 0.4779, 0.9589, 0.7635], ["O", 0.5094, 0.0467, 0.5116], ["O", 0.0666, 0.7213, 0.6486], ["O", 0.7886, 0.7757, 0.6633], ["O", 0.8574, 0.4178, 0.9763], ["O", 0.6197, 0.2423, 0.6633], ["O", 0.0238, 0.5593, 0.5239], ["O", 0.98, 0.8911, 0.9035], ["O", 0.3755, 0.5952, 0.8278], ["O", 0.0299, 0.3437, 0.62], ["O", 0.2166, 0.1928, 0.4974], ["Al", 0.6874, 0.1495, 0.6246], ["Al", 0.2886, 0.192, 0.6953], ["Al", 0.5255, 0.1952, 0.5305], ["O", 0.839, 0.0865, 0.8728], ["Tm", 0.2359, 0.5794, 0.5402], ["Al", 0.9127, 0.1678, 0.832], ["O", 0.8901, 0.5254, 0.8121], ["O", 0.5981, 0.0464, 0.897], ["O", 0.2568, 0.2773, 0.7477], ["O", 0.5997, 0.0355, 0.7426], ["Al", 0.5837, 0.0533, 0.841], ["O", 0.3544, 0.0993, 0.647], ["Al", 0.0422, 0.056, 0.6833], ["O", 0.2767, 0.8777, 0.6284], ["O", 0.2721, 0.5373, 0.946], ["O", 0.1844, 0.4805, 0.6917], ["Al", 0.4228, 0.2647, 0.8501]]}, "structure_after_r2scan": {"lattice_angstrom": [[11.336, 0.0, 0.0], [0.0, 11.336, 0.0], [0.0, 0.0, 31.211]], "sites_fractional": [["Ga", 0.9912, 0.9626, 0.4567], ["Ga", 0.258, 0.2458, 0.4389], ["Ga", 0.0403, 0.5713, 0.4641], ["Ga", 0.2736, 0.7501, 0.4436], ["Ga", 0.4652, 0.9694, 0.4589], ["Ga", 0.7697, 0.2648, 0.458], ["Ga", 0.4823, 0.4592, 0.4628], ["Ga", 0.7587, 0.7667, 0.4482], ["As", 0.1197, 0.3905, 0.4124], ["As", 0.3797, 0.1066, 0.4044], ["As", 0.127, 0.8702, 0.4057], ["As", 0.3957, 0.6128, 0.4061], ["As", 0.6291, 0.3713, 0.4099], ["As", 0.8835, 0.1214, 0.4153], ["As", 0.6164, 0.8806, 0.4091], ["As", 0.882, 0.6251, 0.4116], ["Ga", 0.0014, 0.2544, 0.3664], ["Ga", 0.2451, 0.9955, 0.3606], ["Ga", 0.9996, 0.7478, 0.3624], ["Ga", 0.2517, 0.5019, 0.3639], ["Ga", 0.5061, 0.2491, 0.3636], ["Ga", 0.7513, 0.0065, 0.3657], ["Ga", 0.5014, 0.7492, 0.362], ["Ga", 0.7492, 0.4972, 0.3647], ["As", 0.125, 0.125, 0.3178], ["As", 0.375, 0.375, 0.3178], ["As", 0.125, 0.625, 0.3178], ["As", 0.375, 0.875, 0.3178], ["As", 0.625, 0.125, 0.3178], ["As", 0.875, 0.375, 0.3178], ["As", 0.625, 0.625, 0.3178], ["As", 0.875, 0.875, 0.3178], ["Ga", 0.0, 0.0, 0.2724], ["Ga", 0.25, 0.25, 0.2724], ["Ga", 0.0, 0.5, 0.2724], ["Ga", 0.25, 0.75, 0.2724], ["Ga", 0.5, 0.0, 0.2724], ["Ga", 0.75, 0.25, 0.2724], ["Ga", 0.5, 0.5, 0.2724], ["Ga", 0.75, 0.75, 0.2724], ["As", 0.125, 0.375, 0.227], ["As", 0.375, 0.125, 0.227], ["As", 0.125, 0.875, 0.227], ["As", 0.375, 0.625, 0.227], ["As", 0.625, 0.375, 0.227], ["As", 0.875, 0.125, 0.227], ["As", 0.625, 0.875, 0.227], ["As", 0.875, 0.625, 0.227], ["Ga", 0.0, 0.25, 0.1816], ["Ga", 0.25, 0.0, 0.1816], ["Ga", 0.0, 0.75, 0.1816], ["Ga", 0.25, 0.5, 0.1816], ["Ga", 0.5, 0.25, 0.1816], ["Ga", 0.75, 0.0, 0.1816], ["Ga", 0.5, 0.75, 0.1816], ["Ga", 0.75, 0.5, 0.1816], ["As", 0.125, 0.125, 0.1362], ["As", 0.375, 0.375, 0.1362], ["As", 0.125, 0.625, 0.1362], ["As", 0.375, 0.875, 0.1362], ["As", 0.625, 0.125, 0.1362], ["As", 0.875, 0.375, 0.1362], ["As", 0.625, 0.625, 0.1362], ["As", 0.875, 0.875, 0.1362], ["Ga", 0.009, 0.9987, 0.0896], ["Ga", 0.242, 0.2521, 0.0901], ["Ga", 0.9979, 0.5026, 0.0922], ["Ga", 0.2508, 0.751, 0.0906], ["Ga", 0.4921, 0.0039, 0.0895], ["Ga", 0.7453, 0.2536, 0.091], ["Ga", 0.5008, 0.4999, 0.0918], ["Ga", 0.7433, 0.7556, 0.0925], ["As", 0.1205, 0.3862, 0.0414], ["As", 0.3624, 0.129, 0.0443], ["As", 0.1332, 0.8717, 0.0431], ["As", 0.3853, 0.6287, 0.0444], ["As", 0.62, 0.3785, 0.0445], ["As", 0.8797, 0.1373, 0.0451], ["As", 0.6177, 0.874, 0.0442], ["As", 0.8698, 0.6283, 0.0513], ["Ga", 0.9448, 0.3129, 0.0037], ["Ga", 0.2455, 0.0065, 0.994], ["Ga", 0.9906, 0.7473, 0.005], ["Ga", 0.2792, 0.4882, 0.0017], ["Ga", 0.4819, 0.2645, 0.0012], ["Ga", 0.774, 0.9817, 0.0095], ["Ga", 0.5335, 0.7195, 0.996], ["Ga", 0.7412, 0.5201, 0.0045], ["Al", 0.5745, 0.9903, 0.5611], ["O", 0.1563, 0.8074, 0.7323], ["Al", 0.6416, 0.3081, 0.8081], ["Al", 0.0774, 0.4106, 0.8724], ["O", 0.3717, 0.9693, 0.9527], ["Al", 0.8329, 0.8814, 0.935], ["Tm", 0.9975, 0.3872, 0.5521], ["O", 0.3141, 0.6479, 0.6536], ["Tm", 0.9875, 0.6531, 0.586], ["Al", 0.8872, 0.236, 0.7243], ["O", 0.7856, 0.6988, 0.8211], ["Al", 0.139, 0.4045, 0.6387], ["Al", 0.6319, 0.6742, 0.9108], ["O", 0.581, 0.1408, 0.5806], ["Al", 0.4768, 0.4936, 0.8387], ["O", 0.5603, 0.2032, 0.8373], ["O", 0.0784, 0.9778, 0.5032], ["O", 0.433, 0.3626, 0.8036], ["O", 0.2706, 0.3133, 0.6516], ["O", 0.8876, 0.8064, 0.5718], ["Al", 0.6623, 0.6773, 0.6729], ["O", 0.1397, 0.4213, 0.8187], ["O", 0.185, 0.3938, 0.53], ["O", 0.4671, 0.8035, 0.7873], ["Al", 0.7007, 0.3814, 0.5257], ["O", 0.6961, 0.529, 0.6577], ["Al", 0.9801, 0.1782, 0.6128], ["O", 0.3866, 0.6847, 0.5698], ["Al", 0.8928, 0.3792, 0.785], ["Al", 0.41, 0.3279, 0.7487], ["O", 0.0946, 0.6291, 0.7826], ["O", 0.4113, 0.2703, 0.5531], ["O", 0.53, 0.7362, 0.6537], ["O", 0.7684, 0.8702, 0.7471], ["Tm", 0.4508, 0.2852, 0.6215], ["O", 0.1829, 0.3236, 0.9031], ["O", 0.2386, 0.0391, 0.5629], ["O", 0.8645, 0.8722, 0.4768], ["O", 0.3662, 0.3622, 0.9752], ["O", 0.618, 0.4913, 0.4998], ["Tm", 0.0926, 0.6411, 0.7096], ["Al", 0.2957, 0.9624, 0.8375], ["Tm", 0.6477, 0.7573, 0.7802], ["Al", 0.4582, 0.6308, 0.6173], ["O", 0.7355, 0.7947, 0.905], ["O", 0.023, 0.1873, 0.5562], ["Tm", 0.6459, 0.453, 0.716], ["O", 0.7986, 0.2837, 0.8161], ["Tm", 0.8469, 0.8971, 0.8431], ["Al", 0.2342, 0.9392, 0.733], ["O", 0.3816, 0.9341, 0.7189], ["Al", 0.1279, 0.101, 0.5292], ["Al", 0.1564, 0.2889, 0.7877], ["Al", 0.8069, 0.404, 0.9171], ["O", 0.0333, 0.2045, 0.8539], ["Al", 0.1527, 0.6445, 0.926], ["O", 0.7619, 0.1426, 0.7288], ["O", 0.1861, 0.0117, 0.8742], ["O", 0.6027, 0.6085, 0.5875], ["O", 0.646, 0.6392, 0.7285], ["Tm", 0.5408, 0.6484, 0.5265], ["O", 0.8739, 0.0476, 0.7973], ["O", 0.8244, 0.3803, 0.7335], ["O", 0.6354, 0.4656, 0.8194], ["O", 0.7167, 0.9436, 0.5567], ["O", 0.5977, 0.2967, 0.7537], ["O", 0.5436, 0.1665, 0.9623], ["Al", 0.7444, 0.0176, 0.7643], ["Al", 0.2067, 0.7375, 0.6271], ["Al", 0.7595, 0.5509, 0.841], ["O", 0.857, 0.5138, 0.5841], ["Al", 0.1947, 0.5796, 0.824], ["Al", 0.7117, 0.5023, 0.6026], ["O", 0.125, 0.0283, 0.9575], ["O", 0.8708, 0.8529, 0.9889], ["O", 0.0813, 0.0611, 0.6284], ["O", 0.9177, 0.6854, 0.7338], ["O", 0.3942, 0.5455, 0.5024], ["Al", 0.1808, 0.176, 0.8743], ["O", 0.3687, 0.8475, 0.4816], ["O", 0.2553, 0.2138, 0.8253], ["O", 0.6649, 0.9488, 0.8145], ["O", 0.8425, 0.3541, 0.5021], ["Al", 0.3129, 0.3962, 0.9221], ["O", 0.4269, 0.0267, 0.8139], ["O", 0.215, 0.9456, 0.7896], ["Al", 0.1347, 0.7999, 0.7905], ["O", 0.1755, 0.6584, 0.476], ["O", 0.13, 0.5121, 0.5979], ["Tm", 0.4641, 0.9177, 0.6523], ["O", 0.4873, 0.7462, 0.9397], ["O", 0.039, 0.657, 0.9617], ["Tm", 0.8156, 0.9213, 0.6212], ["Al", 0.5978, 0.172, 0.717], ["Al", 0.3332, 0.4962, 0.6743], ["O", 0.2117, 0.7957, 0.9243], ["O", 0.6964, 0.7443, 0.5032], ["O", 0.7607, 0.0163, 0.9525], ["O", 0.9389, 0.9311, 0.6842], ["O", 0.1659, 0.7412, 0.5712], ["O", 0.6433, 0.2499, 0.4999], ["Al", 0.3982, 0.7293, 0.8325], ["O", 0.4349, 0.2, 0.7142], ["Al", 0.1113, 0.9286, 0.9151], ["O", 0.8334, 0.1205, 0.6147], ["Al", 0.2315, 0.0307, 0.6183], ["Al", 0.4528, 0.0887, 0.9278], ["O", 0.4355, 0.4527, 0.7154], ["Tm", 0.3034, 0.8618, 0.5495], ["O", 0.4339, 0.4744, 0.6294], ["Al", 0.3675, 0.8354, 0.9229], ["O", 0.0021, 0.277, 0.7676], ["Al", 0.7997, 0.8417, 0.5282], ["O", 0.7304, 0.5392, 0.8965], ["O", 0.6416, 0.9963, 0.6416], ["O", 0.1785, 0.0651, 0.7068], ["Al", 0.2991, 0.305, 0.5171], ["Al", 0.9347, 0.6661, 0.7908], ["O", 0.4191, 0.3989, 0.8811], ["Al", 0.7051, 0.1249, 0.9159], ["O", 0.4647, 0.9071, 0.5824], ["O", 0.2348, 0.7455, 0.8286], ["O", 0.6479, 0.6203, 0.9707], ["O", 0.1301, 0.5674, 0.8772], ["O", 0.9703, 0.1837, 0.6834], ["O", 0.664, 0.3678, 0.5801], ["O", 0.3579, 0.1688, 0.8937], ["O", 0.384, 0.3243, 0.4691], ["O", 0.3888, 0.86, 0.8682], ["O", 0.9875, 0.8085, 0.8094], ["O", 0.9343, 0.4124, 0.8885], ["Al", 0.8644, 0.8134, 0.7085], ["O", 0.5338, 0.6479, 0.8604], ["O", 0.7287, 0.2753, 0.9171], ["Al", 0.4646, 0.9513, 0.7654], ["O", 0.5104, 0.0441, 0.5103], ["O", 0.0643, 0.7132, 0.6484], ["O", 0.78, 0.7717, 0.6634], ["O", 0.8473, 0.4171, 0.9746], ["O", 0.6161, 0.2377, 0.6632], ["O", 0.0176, 0.5624, 0.5216], ["O", 0.9625, 0.8932, 0.903], ["O", 0.3554, 0.5767, 0.8201], ["O", 0.0172, 0.3261, 0.6207], ["O", 0.219, 0.1847, 0.4937], ["Al", 0.6833, 0.1429, 0.6252], ["Al", 0.2868, 0.1911, 0.693], ["Al", 0.5288, 0.1926, 0.5292], ["O", 0.8035, 0.0775, 0.874], ["Tm", 0.232, 0.5751, 0.5383], ["Al", 0.8894, 0.1606, 0.8375], ["O", 0.8872, 0.5173, 0.8081], ["O", 0.5732, 0.0393, 0.8968], ["O", 0.2523, 0.285, 0.7425], ["O", 0.5859, 0.03, 0.7442], ["Al", 0.5668, 0.0454, 0.8412], ["O", 0.348, 0.1046, 0.6447], ["Al", 0.0366, 0.048, 0.6827], ["O", 0.2693, 0.8821, 0.6304], ["O", 0.2598, 0.5375, 0.9448], ["O", 0.1748, 0.4854, 0.6864], ["Al", 0.4022, 0.259, 0.8468]]}, "definitions": "The barrier for holes is the channel's valence edge less the insulator's, and that for electrons is the insulator's conduction edge less the channel's. By our own rule, the glass's valence edge passes over one filled level for every 20 anions, which in oxides usually puts it 0.2 to 0.7 eV under the highest, and with nitrogen can put it further. Its conduction edge passes over up to as many empty levels that are spread over fewer than ten atoms.", "run_times": ["r²SCAN and HSE06 on the channel's crystal in our DFT code (8 atoms): 46 s on 16 vCPUs (Intel Xeon).", "melt, quench and vibrations of the glass with PET-MAD, 6 runs (115 atoms): 1,671 to 4,389 s each on 4 vCPUs (AMD EPYC, Intel Xeon).", "r²SCAN relaxation of the glass in our DFT code, 6 runs (115 atoms): 148 to 397 s each on 16 vCPUs (AMD EPYC, Intel Xeon).", "levels of the glass in our DFT code, once with HSE06 and twice with dielectric-dependent PBE0, 6 runs (115 atoms): 189 to 371 s each on 16 vCPUs (AMD EPYC, Intel Xeon).", "melt and quench of the insulator on the channel with PET-MAD, 10 runs (250 atoms): 605 to 2,055 s each on 16 vCPUs (AMD EPYC, Intel Xeon).", "r²SCAN relaxation of the stack in our DFT code, 10 runs (250 atoms): 221 to 804 s each on 16 vCPUs (AMD EPYC, Intel Xeon)."]}